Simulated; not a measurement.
{"formula": "ScFeRu2C", "space_group": "P4/mmm", "property": "magnetic moments under pressure", "method": {"name": "r²SCAN, from cells of slightly less and more volume with the shape and atoms relaxed, at 0 K", "program": "dft", "known_error": "In our tests of r²SCAN on three strongly magnetic metals, the net moment's fall with pressure was within 12% of the measured one in two of them, but three times too small in YFe₂, and in 29 crystals whose d ln m/d ln V was 1 or more, another meta-GGA found no magnetic order in half, and typically differed by a factor of two in the rest."}, "notes": ["The remaining notes are on the crystal's structure and ground state.", "r²SCAN puts the magnetic metals Cr, Fe and Co too low in energy beside many of their compounds, so one that has been made can seem unstable, most of all where that element is among its competing phases.", "r²SCAN can give a metal moments that are too large, or that the real one lacks, and can choose the wrong order."], "values": {"log_moment_slope_with_log_volume": 1.11, "hydrostatic_bulk_modulus_GPa": 216}, "structure": {"cell": {"a": 4.113, "c": 3.82}, "sites": [["Sc", "1a", 0, 0, 0], ["Fe", "1c", 0.5, 0.5, 0], ["Ru", "2e", 0, 0.5, 0.5], ["C", "1d", 0.5, 0.5, 0.5]], "relaxed_in": "r²SCAN", "starting_structure": "a calculated one from the Alexandria database"}, "ground_state": {"method": "r²SCAN", "program": "dft", "energy_above_hull_meV_per_atom": 38, "magnetic_order": "antiferromagnetic"}, "notes_on_the_results": {"notes": ["With 2% less and more volume (steps of 0.02 in ln V), and the shape and atoms relaxed, in the same magnetic order, the pressure changes by +4.51 and −4.14 GPa, which is a bulk modulus of 216 GPa. Each 1% of volume changes a by 0.31% and c by 0.38%.", "The integral of the spin density's size, which is 0.61 μB per atom, changes by −2.30% when squeezed and by +2.14% when stretched, so d ln m/d ln V is 1.11."]}, "run_times": {"this_property": ["r²SCAN relaxation in a fixed cell, 5 runs (10 atoms, 648 k-points, spin-polarised, 1 step): 7 to 44 s each on 16 vCPUs, summing to 75 s."]}}